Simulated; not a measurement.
{"formula": "Hf2CoGa3", "space_group": "Cm", "property": "Bader charges", "method": {"name": "r²SCAN, with Bader's analysis of the density", "program": "our DFT code", "known_error": "In our tests on over 100 crystals, our DFT code's and VASP's mean charges of an element differed by 0.01 e in the median, and by about 0.3 e at most, in perchlorates, where our DFT code's match a calculation with all the electrons."}, "notes": ["Sites are numbered by element in the order of the structure's list, and are given only where an element's atoms differ by 0.05 e or more.", "A Bader charge is not an oxidation state: in a salt it's usually smaller, and in an alloy it also counts how the atoms share the space.", "Our own script averages the atoms' charges, and gives any maximum of the density on a bond between two like atoms of a non-metal or metalloid to those atoms.", "Electrons between the atoms, as in an electride, count as an atom's unless the density has a maximum there.", "The values leave out spin–orbit coupling.", "The remaining notes are on the crystal's structure and ground state.", "r²SCAN puts the magnetic metals Cr, Fe and Co too low in energy beside many of their compounds, so one that has been made can seem unstable, most of all where that element is among its competing phases.", "r²SCAN can give a metal moments that are too large, or that the real one lacks, and can choose the wrong order."], "caution": "The crystal's structure or ground state is in some doubt; see the notes after the results.", "structure": {"cell": {"a": 9.671, "b": 4.143, "c": 6.385, "beta": 130.74}, "sites": [["Hf", "2a", 0, 0, 0], ["Hf", "2a", 0.0829, 0, 0.5843], ["Co", "2a", 0.3718, 0, 0.5937], ["Ga", "2a", 0.3758, 0, 0.1893], ["Ga", "2a", 0.6902, 0, 0.9648], ["Ga", "2a", 0.7144, 0, 0.4236]], "relaxed_in": "r²SCAN", "starting_structure": "a calculated one from the Materials Project"}, "values": {"mean_charges_e": {"Hf": 1.45, "Co": -0.89, "Ga": -0.67}, "charges_of_unlike_sites_e": {"Ga1": -0.7, "Ga2": -0.75, "Ga3": -0.57}, "mean_basin_volumes_Å3": {"Hf": 14.8, "Co": 15.8, "Ga": 17.2}}, "ground_state": {"method": "r²SCAN", "program": "our DFT code", "energy_above_hull_meV_per_atom": 59, "magnetic_order": "antiferromagnetic"}, "notes_on_the_results": {"notes": ["The remaining notes are on the crystal's structure and ground state.", "Learned potentials relaxed some other structures of this formula and put them higher, and DFT didn't calculate them, so one may still be lower.", "In its magnetic order, a distortion shifts atoms by up to 0.02 Å, which is averaged out in the structure that is given."]}, "run_times": {"this_property": ["Our DFT code, r²SCAN single point with Bader charges (24 atoms, 288 k-points, spin-polarised): 11 min on 16 vCPUs (AMD EPYC)."]}}